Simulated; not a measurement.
{"formula": "Sm3NiAlS7", "space_group": "P6_3", "property": "electronic permittivity and Born charges", "method": {"name": "HSE06 perturbation theory, with the ions held, on the structure from r²SCAN, in its magnetic order", "program": "our DFT code", "known_error": "In our tests of HSE06 on 15 magnetic insulators, beside four in which it gave no value or didn't finish, the electronic permittivity was typically 6% from the measured one, and no crystal's mean error was much over 10%, except in two compounds of Eu, whose values were 20 and 51% too high, but no tested crystal had 4f in the core."}, "notes": ["The indices and the reflectance, at normal incidence, hold well below the gap and above the vibrations, and the polarisability is by Clausius and Mossotti's relation. A single permittivity is a mean over directions, and the single index and the reflectance follow from the mean electronic permittivity. The principal indices are listed lowest first, and the birefringence is their spread.", "Tensors have x along a and y in the plane of a and b, and a Born tensor is that of the atom at its site's listed position, with a row for each direction of the field. An element's sites are numbered in the structure's order.", "The structure's stability wasn't tested in HSE06.", "The remaining notes are on the crystal's structure and ground state.", "Sm is calculated as trivalent, with its 4f electrons held in the core, so their moment and levels are left out. Its PAW file is pslibrary's, regenerated with an added f projector that was set by agreement with VASP.", "Sm's empty 4f level may really lie below the conduction band, and narrow the gap.", "r²SCAN can choose the wrong magnetic order, or give one to a crystal that really has none."], "caution": "Some of these results are doubtful; see the notes after them.", "values": {"electronic_permittivity": 6.38, "refractive_index": 2.53, "principal_refractive_indices": [2.517, 2.517, 2.544], "birefringence": 0.027, "reflectance_below_the_gap": 0.187, "electronic_polarisability_Å3_per_formula_unit": 38.9, "electronic_permittivity_tensor": [[6.34, 0, 0], [0, 6.34, 0], [0, 0, 6.47]], "born_charges_e": [{"site": "Sm", "mean": 4.08, "tensor": [[3.5, -0.17, 0.17], [-0.08, 5.02, 0.51], [0.19, 0.03, 3.71]]}, {"site": "Ni", "mean": 1.61, "tensor": [[1.21, -0.01, 0], [0.01, 1.21, 0], [0, 0, 2.41]]}, {"site": "Al", "mean": 2.58, "tensor": [[2.37, 0.04, 0], [-0.04, 2.37, 0], [0, 0, 3.0]]}, {"site": "S1", "mean": -2.37, "tensor": [[-2.21, 0, 0], [0, -2.21, 0], [0, 0, -2.67]]}, {"site": "S2", "mean": -2.37, "tensor": [[-2.48, -0.04, 0.11], [-0.13, -2.02, -0.49], [0.04, -0.28, -2.61]]}, {"site": "S3", "mean": -2.32, "tensor": [[-2.52, 0.24, 0.22], [0.27, -2.42, -0.11], [0.34, -0.09, -2.01]]}]}, "structure": {"cell": {"a": 9.74, "c": 6.185}, "sites": [["Sm", "6c", 0.1554, 0.3763, 0], ["Ni", "2a", 0, 0, 0.3268], ["Al", "2b", "1/3", "2/3", 0.4242], ["S", "2b", "1/3", "2/3", 0.784], ["S", "6c", 0.0976, 0.2287, 0.5879], ["S", "6c", 0.0922, 0.5691, 0.276]], "relaxed_in": "r²SCAN", "starting_structure": "a calculated one from the Materials Project"}, "ground_state": {"method": "r²SCAN", "program": "our DFT code", "energy_above_hull_meV_per_atom": 0, "magnetic_order_without_4f_moments": "antiferromagnetic"}, "notes_on_the_results": {"notes": ["The field's k-mesh was a little too coarse. So HSE06's response is corrected by half of the change that PBEsol+U shows from that mesh to a converged one, since HSE06's electronic permittivity changed by about that share in our tests. Uncorrected, the mean electronic permittivity is 6.28.", "The remaining notes are on the crystal's structure and ground state.", "Without a U, the gap in r²SCAN of a compound with moments on an open d shell can be several times too narrow."]}, "run_times": {"this_property": ["Our DFT code, HSE06 single point (24 atoms, 12 k-points, spin-polarised): 7.2 min on 16 vCPUs (Intel Xeon).", "Our DFT code, HSE06 DFPT permittivity and Born charges with their ground state (24 atoms, 12 k-points, spin-polarised): 32 min on 32 vCPUs (Intel Xeon).", "Our DFT code, PBEsol+U single point (24 atoms, 36 k-points, spin-polarised): 83 s on 4 vCPUs (AMD EPYC).", "Our DFT code, PBEsol+U single point (24 atoms, 96 k-points, spin-polarised): 73 s on 16 vCPUs (Intel Xeon).", "Our DFT code, PBEsol+U single point with band energies, 2 runs (24 atoms, 96 k-points, spin-polarised): 2.0 min (bands at 60 k-points) and 2.9 min (bands at 41 k-points) on 16 vCPUs (Intel Xeon).", "Our DFT code, PBEsol+U DFPT permittivity and Born charges with their ground state, 2 runs (24 atoms, spin-polarised): 3.7 min (12 k-points) and 12 min (45 k-points, 96-point k-mesh for the field's response in a reduced basis) on 16 vCPUs (Intel Xeon).", "Together these used 25 vCPU-hours."]}}